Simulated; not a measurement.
{"formula": "La8MgCo4", "space_group": "C2/m", "property": "plasma frequency and Fermi velocity", "method": {"name": "r²SCAN", "program": "The DFT code and BoltzTraP2 26.3.1", "known_error": "In our tests on 28 metals, its plasma frequencies missed the measured ones by 13% in the median and were mostly too high, most of all in the magnets Fe and FeSn, at 1.7 and 2.6 times the measured."}, "notes": ["BoltzTraP2 interpolated the bands from 1169 irreducible k-points. The sums over the Fermi surface are at 300 K, without spin–orbit coupling. The plasma frequency is Drude's, unscreened. All electrons are taken to have one mean free path λ, which isn't calculated. Correlations that make electrons heavier are left out.", "The remaining notes are on the crystal's structure and ground state.", "r²SCAN puts the magnetic metals Cr, Fe and Co too low in energy beside many of their compounds, so one that has been made can seem unstable, most of all where that element is among its competing phases."], "structure": {"cell": {"a": 19.341, "b": 4.104, "c": 13.374, "beta": 132.91}, "sites": [["La", "4i", 0.0497, 0, 0.7364], ["La", "4i", 0.2977, 0, 0.93], ["La", "4i", 0.3525, 0, 0.6717], ["La", "4i", 0.3549, 0, 0.407], ["Mg", "2a", 0, 0, 0], ["Co", "4i", 0.1446, 0, 0.4651], ["Co", "4i", 0.337, 0, 0.1824]], "relaxed_in": "r²SCAN", "starting_structure": "a calculated one from the Alexandria database"}, "values": {"plasma_frequency_eV": 2.07, "rms_fermi_velocity_1e5_m_per_s": 2.45, "resistivity_times_mean_free_path_1e-16_ohm_m2": 30.3, "lowest_plasma_frequency_eV": 1.69, "highest_plasma_frequency_eV": 2.43, "resistivity_times_mean_free_path_along_best_axis_1e-16_ohm_m2": 22.8, "resistivity_times_mean_free_path_along_worst_axis_1e-16_ohm_m2": 43.6}, "ground_state": {"method": "r²SCAN", "program": "dft", "energy_above_hull_meV_per_atom": 105, "magnetic_order": "none"}, "notes_on_the_results": {"notes": ["The plasma frequency is 2.43 eV along b, 2.03 at 20° from c and 1.69 at 20° from the normal to the bc plane, with a root mean square of 2.07. On their own k-mesh, these sums have 0.82 states per eV and atom at the Fermi level.", "The resistivity times λ is 22.8 × 10⁻¹⁶ Ω m² along b, 31.1 at 20° from c and 43.6 at 20° from the normal to the bc plane, with a harmonic mean of 30.3."]}, "run_times": {"this_property": ["r²SCAN single point with band energies, 8 runs (13 atoms, 135 k-points): from 22 s (bands at 60 k-points) to 57 s (bands at 584 k-points) on 16 vCPUs (AMD EPYC), summing to 5.4 min.", "BoltzTraP2, band interpolation and Boltzmann transport, 4 runs (13 atoms, 9 bands): from 4 s (60 irreducible k-points) to 9 s (1,169 irreducible k-points) on 4 vCPUs (AMD EPYC), summing to 22 s.", "Together these used 87 vCPU-minutes."]}}